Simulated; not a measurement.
{"formula": "Ti3GeC2", "space_group": "P6_3/mmc", "property": "relaxed structure and ground state", "method": {"name": "MS2", "program": "VASP 6.6.1", "in_general": "The crystal is relaxed with density functional theory in VASP, a plane-wave PAW code, using MS2, a meta-GGA functional, with spin. DFT starts from a learned potential's guess (PET-MAD or PET-OMat) where that lies near the starting structure, and from the starting structure too where the guess goes far. A few collinear magnetic orders are tried wherever a moment survives, and the relaxation keeps the starting symmetry unless such an order lowers it. All this is at 0 K, for perfectly ordered crystals, without zero-point energy, spin–orbit coupling, a Hubbard U or long-range dispersion forces. VASP gives the energies, forces and stresses, and our own optimiser moves the atoms and the cell, with the stress corrected for the finite cutoff. In our tests, runs on one structure settled in states up to 0.17 eV per atom apart, and volumes were up to 8% too small."}, "structure": {"cell": {"a": 3.08, "c": 17.751}, "sites": [["Ti", "2a", 0, 0, 0], ["Ti", "4f", "1/3", "2/3", 0.1331], ["Ge", "2b", 0, 0, 0.25], ["C", "4f", "1/3", "2/3", 0.5719]], "relaxed_in": "MS2", "starting_structure": "a calculated one from the Materials Project", "before_relaxation": {"space_group": "P6_3/mmc", "cell": {"a": 3.092, "c": 17.814}, "sites": [["Ti", "2a", 0, 0, 0], ["Ti", "4f", "1/3", "2/3", 0.133], ["Ge", "2b", 0, 0, 0.25], ["C", "4f", "1/3", "2/3", 0.572]]}}, "values": {"volume_Å3_per_atom": 12.15, "density_g_per_cm3": 5.47, "formation_energy_eV_per_atom": -0.919, "band_gap_eV": 0.0, "magnetic_order": "none"}, "notes_on_the_results": {"notes": ["Relaxed Ti₃GeC₂: space group P6_3/mmc, 12 atoms in the primitive cell, 12.15 Å³ per atom, 5.47 g/cm³", "Neighbours: Ti1 has 6 C at 2.19 Å and 12 Ti (6 at 2.96 and 6 at 3.08 Å) [TiC₆ octahedron]. Ti2 has 3 C at 2.08 Å, 3 Ge at 2.73 Å and 9 Ti (3 at 2.96 and 6 at 3.08 Å). Ge has 6 Ti at 2.73 Å and 6 Ge at 3.08 Å [anticuboctahedron]. C has 6 Ti (3 at 2.08 and 3 at 2.19 Å) [CTi₆ octahedron, angles 88 to 95°].", "Formation energy: −0.919 eV per atom, from hcp Ti (space group P6_3/mmc), Ge (space group Fd-3m) and graphite (space group P6_3/mmc).", "Magnetism: no moments. No lower state came from starting with parallel spins.", "Band gap (MS2): none, so it is a metal. Its electrons could fill whole bands, but these overlap the next by at least 1.21 eV. The density of states at the Fermi level, averaged over about 0.1 eV, is 0.30 per eV per atom."]}, "run_times": {"this_calculation": ["VASP, MS2 single point, 4 runs (12 atoms): from 3.0 min (36 k-points, spin-polarised, light settings) to 7.9 min (200 k-points, spin-polarised, light settings) on 4 vCPUs (Intel Xeon), summing to 21 min.", "The learned potential PET-OMat, finite-difference Hessian to precondition DFT's relaxation, 2 runs (12 atoms): 10 s each on 4 vCPUs.", "VASP, MS2 relaxation, 2 runs (12 atoms, 3 steps): 7.0 min (507 k-points) and 7.1 min (200 k-points) on 16 vCPUs.", "VASP, MS2 single point with band energies (12 atoms, 507 k-points, bands at 90 k-points): 7.5 min on 16 vCPUs (AMD EPYC).", "Together these used 7.2 vCPU-hours."]}}